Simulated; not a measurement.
{"formula": "MgSe", "space_group": "Fm-3m", "property": "thermal expansion", "method": {"name": "the quasi-harmonic approximation to first order (Grüneisen's relation), by finite displacements in r²SCAN", "program": "The DFT code for the forces and stresses, with our own scripts for the phonons and their sums", "known_error": "In our test of r²SCAN on 31 insulators without moments, mostly simple and all bonded in three dimensions, the mean coefficient near 300 K was typically 9% from the measured one, and nine in ten were within 20%."}, "notes": ["The phonons are frozen waves at 5 special wavevectors, in supercells of up to 8 atoms, with the crystal pulled and pushed by up to 0.8%.", "The modes and the stiffness are kept as at 0 K, so above 300 K a real crystal's coefficient usually rises further than these do.", "The full quasi-harmonic approximation, which lets the crystal soften as it swells, tends to overshoot in insulators. Here the full approximation takes each frequency as a straight line in the strain. In our test on seven cubic crystals, a fifth to a third of its rise over the first-order value came from that simplification.", "In our test, a finer set of wavevectors typically moved the Grüneisen parameter of a group of modes by under 0.1, but by up to 0.4, and its mean frequency by up to 6%.", "The listed modes are at the volume of 0 K, and their Grüneisen parameters are for pressure from all sides. A single mode's is less sure than a group's, above all at a low frequency.", "Left out are defects, melting and other changes of phase, and any anharmonicity beyond the modes' shift with strain.", "A mean coefficient is over the directions, and at one temperature unless a range is named. The bulk moduli are Reuss's bound. Those at 0 and 300 K are the static lattice's at those temperatures' volumes, so they have only the softening that comes from swelling. The modes are grouped by frequency, and their Grüneisen parameters are weighted by heat capacity. Those, the thermal pressures and any compliances are at the volume of 0 K with zero-point motion, and the mean coefficient is the thermal pressure over three times the modulus there.", "Wavevectors q are in the reciprocal axes of the conventional cell.", "The remaining notes are on the crystal's structure and ground state.", "A real form can lie above another if it is made at high pressure or temperature. DFT can also misrank two forms, as r²SCAN puts rutile above anatase, and hcp Co above bcc.", "The gap in r²SCAN is typically 20 to 30% too narrow, by our tests."], "caution": "Some of these results are doubtful; see the notes after them.", "values": {"mean_linear_expansion_at_300_K_1e-6_per_K": 17.4, "mean_linear_expansion_by_temperature_1e-6_per_K": {"100 K": 11.2, "200 K": 16.1, "300 K": 17.4, "400 K": 17.8, "500 K": 18.0, "700 K": 18.2, "1000 K": 18.4, "1300 K": null}, "mean_linear_expansion_from_300_to_1000_K_1e-6_per_K": 18.1, "fully_quasi_harmonic_expansion_at_300_K_1e-6_per_K": 19.2, "mean_gruneisen_parameter_at_300_K": 1.78, "mean_frequency_by_third_of_the_modes_cm-1": {"lowest": 105, "middle": 163, "highest": 228}, "gruneisen_parameter_by_third_of_the_modes": {"lowest": 1.1, "middle": 2.1, "highest": 2.2}, "part_of_mean_expansion_by_third_of_the_modes_1e-6_per_K": {"lowest": 3.8, "middle": 6.8, "highest": 6.8}, "thermal_pressure_at_300_K_MPa_per_K": 3.4, "zero_point_swelling_percent_of_volume": 0.69, "volume_at_300_K_Å3_per_atom": 20.85, "density_at_300_K_g_per_cm3": 4.11, "static_bulk_modulus_GPa": 66, "bulk_modulus_at_0_K_GPa": 65, "bulk_modulus_at_300_K_GPa": 62, "heat_capacity_at_constant_pressure_at_300_K_J_per_K_mol_atoms": 24.2, "specific_heat_at_300_K_J_per_g_K": 0.469, "calculated_wavevectors": [{"at": "q = (1/4, 1/4, 1/4)", "percent_of_zone": 12.5, "modes_as_cm-1_and_gruneisen_parameter": [[75, 2.2], [75, 2.2], [129, 1.2], [179, 2.88], [179, 2.88], [321, 1.03]]}, {"at": "q = (1/2, 0, 0)", "percent_of_zone": 12.5, "modes_as_cm-1_and_gruneisen_parameter": [[76, 0.2], [76, 0.2], [143, 2.1], [186, 3.2], [186, 3.2], [247, 1.19]]}, {"at": "q = (3/4, 1/4, 1/4)", "percent_of_zone": 37.5, "modes_as_cm-1_and_gruneisen_parameter": [[102, 1.1], [134, 1.3], [141, 0.9], [183, 2.95], [202, 2.58], [245, 1.64]]}, {"at": "q = (1/2, 1/2, 0)", "percent_of_zone": 25.0, "modes_as_cm-1_and_gruneisen_parameter": [[103, 2.8], [112, 0.2], [161, 1.5], [176, 2.34], [195, 3.1], [274, 1.14]]}, {"at": "W", "percent_of_zone": 12.5, "modes_as_cm-1_and_gruneisen_parameter": [[122, 0.1], [122, 0.1], [140, 1.7], [203, 3.02], [203, 3.02], [209, 1.76]]}]}, "measured": ["The measured bulk modulus is 62.8 GPa (quoted by Gökoğlu et al., Computational Materials Science, 2009).", "Measured: density 4.21 g/cm³ (rock salt).", "Measured: density 4.2 g/cm³ (rock salt).", "Measured: heat capacity 47.98 J/(mol K), or 23.99 J/(K·mol of atoms) (rock salt, 298 K).", "Measured: heat capacity 47.98 J/(mol K) (rock salt, 298 K)."], "structure": {"cell": {"a": 5.473}, "sites": [["Mg", "4a", 0, 0, 0], ["Se", "4b", 0.5, 0.5, 0.5]], "relaxed_in": "r²SCAN", "starting_structure": "a measured one from the Crystallography Open Database"}, "ground_state": {"method": "r²SCAN", "program": "dft", "energy_above_hull_meV_per_atom": 11, "magnetic_order": "none"}, "notes_on_the_results": {"notes": ["The wavevectors were chosen by the learned potentials PET-OMAD and PET-MAD, which give 19.3 and 16.2 × 10⁻⁶/K for the mean coefficient at 300 K, on structures that the potentials relaxed and DFT didn't. In our tests such a set typically missed a denser one's mean coefficient by 1%, and one time in ten by 4%.", "By 1300 K its mean length has changed by over 1.7%, beyond which this first-order theory isn't trusted. At face value, and if the crystal stays solid, its mean coefficient is 18.4 × 10⁻⁶/K at 1300 K, which isn't counted as a result.", "No mode at these wavevectors has a negative Grüneisen parameter.", "In DFT the crystal has no imaginary mode at the wavevectors that were calculated for these numbers, near the volume that zero-point motion gives it. It is stable throughout the zone in the learned potentials PET-OMAD, PET-MAD and PET-OMat, on structures that the potentials relaxed and DFT didn't.", "A separate calculation of its harmonic spectrum, by frozen waves, found no imaginary mode at its own wavevectors.", "The remaining notes are on the crystal's structure and ground state.", "The crystal lies 11 meV per atom above another structure of this formula, one from the Materials Project in space group P6_3mc."]}, "run_times": {"this_property": ["The learned potential PET-OMAD, relaxation, and quasi-harmonic phonons in supercells (2-atom unit cell): 31 s on 4 vCPUs (AMD EPYC).", "The learned potential PET-MAD, relaxation, and quasi-harmonic phonons in supercells (2-atom unit cell): 42 s on 4 vCPUs (AMD EPYC).", "The learned potential PET-OMat, relaxation, and quasi-harmonic phonons in supercells (2-atom unit cell): 28 s on 4 vCPUs (AMD EPYC).", "r²SCAN single point (2 atoms, 8×8×8 k-mesh): 5 s on 4 vCPUs (AMD EPYC).", "r²SCAN single point, 17 runs: from 3 s (2 atoms, 8×8×8 k-mesh) to 23 s (8 atoms, 160 k-points) on 4 vCPUs (AMD EPYC), summing to 4.2 min.", "Together these used 24 vCPU-minutes."]}}